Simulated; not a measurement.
{"formula": "Ru6CuP4", "space_group": "P-6m2", "property": "electric field gradients and quadrupole couplings", "method": {"name": "r²SCAN", "program": "dft", "known_error": "In our tests on 74 crystals, 83 quadrupole couplings of various elements lay typically 10% from the measured ones, and within 25% four times in five, though small ones can be far off."}, "notes": ["The gradients are for atoms at rest. Vzz is the tensor's principal value of largest size. A coupling is the size of eQVzz/h, for the isotope's tabulated quadrupole moment Q (Stone, IAEA, INDC(NDS)-0833, 2021). A site's number counts its element's sites in the structure's order."], "structure": {"cell": {"a": 7.024, "c": 3.43}, "sites": [["Ru", "3j", 0.5389, 0.4611, 0], ["Ru", "3k", 0.1921, 0.8079, 0.5], ["Cu", "1a", 0, 0, 0], ["P", "1c", "1/3", "2/3", 0], ["P", "3k", 0.8176, 0.1824, 0.5]], "relaxed_in": "r²SCAN", "starting_structure": "a calculated one from the Alexandria database"}, "values": {"sites": {"Ru1": {"Vzz_1e21_V_per_m2": -7.08, "asymmetry": 0.02, "isotope": "101Ru", "quadrupole_coupling_size_MHz": 78.7, "highest_NQR_line_MHz": 23.6}, "Ru2": {"Vzz_1e21_V_per_m2": -7.63, "asymmetry": 0.18, "isotope": "101Ru", "quadrupole_coupling_size_MHz": 84.9, "highest_NQR_line_MHz": 25.3}, "Cu": {"Vzz_1e21_V_per_m2": 1.78, "asymmetry": 0.0, "Vzz_axis": "along c", "isotope": "63Cu", "quadrupole_coupling_size_MHz": 9.45, "highest_NQR_line_MHz": 4.72}, "P1": {"Vzz_1e21_V_per_m2": -0.17, "asymmetry": 0.0}, "P2": {"Vzz_1e21_V_per_m2": -3.39, "asymmetry": 0.56}}}, "ground_state": {"method": "r²SCAN", "program": "dft", "energy_above_hull_meV_per_atom": 80, "magnetic_order": "none"}, "notes_on_the_results": {"notes": ["By Löwdin's projections, Cu's d orbitals hold 9.77 electrons, and dxy + dx²−y² − (dxz + dyz)/2 − dz² is +0.04, with z along the axis of Vzz. These counts move charge from anions to cations, so they compare only between sites with like neighbours, and to about 0.03 electron. A positive imbalance makes Vzz more positive, but uneven p orbitals, which aren't counted, often outweigh it.", "At Ru1, Ru2, P1 and P2, a coarser mesh of k-points may change the gradient by up to a quarter, or by 0.04 × 10²¹ V/m² where it is small."]}, "run_times": {"this_property": ["r²SCAN single point with electric field gradients, 2 runs (11 atoms): 26 s (686 k-points) and 44 s (1,539 k-points) on 4 vCPUs (AMD EPYC).", "r²SCAN single point (11 atoms, 686 k-points): 33 s on 4 vCPUs (AMD EPYC).", "Together these used 6.9 vCPU-minutes."]}}